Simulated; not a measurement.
{"material": "amorphous Si₀.₉Mg₀.₁O₁.₉ on Si", "family": "amorphous insulators on silicon, germanium and other cubic channels", "design": {"channel": "Si", "host": "Si", "guest": "Mg", "share": 0.1, "nitrogen": 0}, "what": "one periodic stack of amorphous Si₀.₉Mg₀.₁O₁.₉ and Si(001), with two interfaces", "formula": "Mg4O100Si128", "method": "A stack is periodic, with two abrupt interfaces on Si(001), and has no native oxide, interlayer, hydrogen or fixed charge. The insulator has just enough extra anions to take the electrons of the faces' cut bonds. The insulator was melted and quenched between the faces by the learned potential PET-MAD, with every mass set to 25 u, under restraints that keep the channel whole, its back bonds free of anions, the anions apart and the film unpolarised. Then r²SCAN relaxed it for up to about eight steps at one k-point, with the channel's inner planes held, and lined up the two sides by the potentials at their atoms. The insulator's edges are medians over 6 cells of the glass alone, which PET-MAD quenched and r²SCAN relaxed. They are from PBE0 with 1/ε∞ of exact exchange, in one snapshot of PET-MAD's zero-point and 300 K vibrations. The channel's edges are HSE06's at r²SCAN's lattice, with the valence edge raised as spin–orbit coupling raises r²SCAN's. The code is our DFT code, but for the channel's lattice and spin–orbit shift and the glass's ε∞, which are VASP's.", "check_against_measurements": {"summary": "This method failed its check, against internal photoemission from one group on 12 channels and photoemission from seven groups on silicon. Between channels, a change in the insulator's conduction edge over the channel's valence edge was 0.68 eV off (root mean square), where 0.5 was allowed and predicting no change gives 0.70. A change of insulator was 0.69 eV off for electrons, against 0.64, and 0.87 for holes, against 0.92. Without silica, both were about twice as far off as predicting no change. Against internal photoemission, the conduction edges of insulators other than silica lay 0.5 eV too low on silicon, on average, and 0.5 eV too high on germanium. Barriers for holes were 0.7 eV too high on average, and Al₂O₃'s and HfO₂'s on silicon 0.9 to 2.3 eV too high. Nine of the alloy channels weren't compared, SiGe among them. The channel's gap, which the barrier for electrons subtracts, is unchecked, as are the density, the permittivity and the bonds.", "properties": {}}, "caveats": ["The potential feels no long-range field, and it sets where the ions near the interface end up, and so the interface's dipole. Melting eight pairs again in r²SCAN moved their mean barriers by up to 0.7 eV, and the standard errors leave that out.", "A stack has a gap if r²SCAN gives it over 0.3 eV at its one k-point. The others are averaged in, and the mean is unsound if they are the majority.", "By our own rule, a cell is partly crystallised if its cations' strongest Bragg peak is over half a perfect crystal's. Glassy ones have 0.15 to 0.4 of it, and some lie between.", "The hybrid's gaps of these glasses can miss those of real films by about 2 eV either way. Silica's is 9.9 eV against a measured 8.9 (Afanas'ev and Stesmans, 2000)."], "against_photoemission": "This very pair wasn't compared. In the check's SiO₂ on Si, the insulator's conduction edge over the channel's valence edge is 0.11 eV below the median of 3 series of measurements (whose values span 0.2 eV), and the barrier for holes is 1.13 eV above the median of 5 series of measurements (whose values span 0.5 eV). This design may miss by another amount.", "this_stack": {"electron_barrier_ev": 2.102, "hole_barrier_ev": 5.649, "r2scan_gap_at_one_k_point_ev": 0.444}, "mean_of_all_stacks": {"electron_barrier_ev": 2.209, "hole_barrier_ev": 5.541, "percent_with_a_gap": 90.0}, "partly_crystallised": false, "strongest_bragg_peak_of_the_cations": 0.24, "mean_atom_of_the_channel_faces": {"bonds_to_insulator_anions": 2.0, "bonds_to_insulator_cations": 0.062, "bonds_along_the_face": 0.0, "share_with_under_four_bonds": 0.062}, "largest_force_left_ev_angstrom": 0.048, "quench_ps": 13.8, "structure_from_learned_potential": {"lattice_angstrom": [[10.88, 0.0, 0.0], [0.0, 10.88, 0.0], [0.0, 0.0, 32.241]], "sites_fractional": [["Si", 0.0148, 0.0369, 0.4243], ["Si", 0.2199, 0.2492, 0.4277], ["Si", 0.0132, 0.5253, 0.4229], ["Si", 0.2327, 0.719, 0.4273], ["Si", 0.5291, 0.0369, 0.4103], ["Si", 0.7234, 0.2414, 0.4171], ["Si", 0.5177, 0.4985, 0.4123], ["Si", 0.7229, 0.7185, 0.4159], ["Si", 0.119, 0.3803, 0.3808], ["Si", 0.3638, 0.1394, 0.3834], ["Si", 0.1264, 0.877, 0.3876], ["Si", 0.3691, 0.6216, 0.3798], ["Si", 0.6285, 0.3702, 0.3701], ["Si", 0.8749, 0.1314, 0.3796], ["Si", 0.6232, 0.8734, 0.3779], ["Si", 0.8805, 0.6298, 0.3777], ["Si", 0.9995, 0.2534, 0.3373], ["Si", 0.2493, 0.9989, 0.341], ["Si", 0.0067, 0.7589, 0.3389], ["Si", 0.2478, 0.498, 0.3375], ["Si", 0.4943, 0.2455, 0.3357], ["Si", 0.7533, 0.0015, 0.3376], ["Si", 0.4933, 0.7485, 0.3374], ["Si", 0.7578, 0.5034, 0.3351], ["Si", 0.125, 0.125, 0.2953], ["Si", 0.375, 0.375, 0.2953], ["Si", 0.125, 0.625, 0.2953], ["Si", 0.375, 0.875, 0.2953], ["Si", 0.625, 0.125, 0.2953], ["Si", 0.875, 0.375, 0.2953], ["Si", 0.625, 0.625, 0.2953], ["Si", 0.875, 0.875, 0.2953], ["Si", 0.0, 0.0, 0.2531], ["Si", 0.25, 0.25, 0.2531], ["Si", 0.0, 0.5, 0.2531], ["Si", 0.25, 0.75, 0.2531], ["Si", 0.5, 0.0, 0.2531], ["Si", 0.75, 0.25, 0.2531], ["Si", 0.5, 0.5, 0.2531], ["Si", 0.75, 0.75, 0.2531], ["Si", 0.125, 0.375, 0.2109], ["Si", 0.375, 0.125, 0.2109], ["Si", 0.125, 0.875, 0.2109], ["Si", 0.375, 0.625, 0.2109], ["Si", 0.625, 0.375, 0.2109], ["Si", 0.875, 0.125, 0.2109], ["Si", 0.625, 0.875, 0.2109], ["Si", 0.875, 0.625, 0.2109], ["Si", 0.0, 0.25, 0.1687], ["Si", 0.25, 0.0, 0.1687], ["Si", 0.0, 0.75, 0.1687], ["Si", 0.25, 0.5, 0.1687], ["Si", 0.5, 0.25, 0.1687], ["Si", 0.75, 0.0, 0.1687], ["Si", 0.5, 0.75, 0.1687], ["Si", 0.75, 0.5, 0.1687], ["Si", 0.125, 0.125, 0.1265], ["Si", 0.375, 0.375, 0.1265], ["Si", 0.125, 0.625, 0.1265], ["Si", 0.375, 0.875, 0.1265], ["Si", 0.625, 0.125, 0.1265], ["Si", 0.875, 0.375, 0.1265], ["Si", 0.625, 0.625, 0.1265], ["Si", 0.875, 0.875, 0.1265], ["Si", 0.0044, 0.9952, 0.0846], ["Si", 0.246, 0.2491, 0.0845], ["Si", 0.9999, 0.4996, 0.0838], ["Si", 0.2533, 0.7503, 0.0833], ["Si", 0.5026, 0.9983, 0.0835], ["Si", 0.752, 0.2452, 0.0841], ["Si", 0.5028, 0.5024, 0.0835], ["Si", 0.7517, 0.7487, 0.0821], ["Si", 0.1223, 0.3719, 0.0414], ["Si", 0.3706, 0.1228, 0.0435], ["Si", 0.1264, 0.8742, 0.0407], ["Si", 0.3798, 0.6267, 0.0398], ["Si", 0.6273, 0.3726, 0.0426], ["Si", 0.8823, 0.1178, 0.0434], ["Si", 0.6289, 0.875, 0.0393], ["Si", 0.8828, 0.6273, 0.0394], ["Si", 0.9811, 0.2609, 0.9997], ["Si", 0.2664, 0.9843, 0.999], ["Si", 0.0433, 0.7187, 0.9983], ["Si", 0.2524, 0.4953, 0.001], ["Si", 0.4634, 0.2795, 0.0058], ["Si", 0.7553, 0.0042, 0.9984], ["Si", 0.479, 0.7779, 0.9972], ["Si", 0.7761, 0.4759, 0.0025], ["Si", 0.4873, 0.4534, 0.8613], ["O", 0.0935, 0.8964, 0.5934], ["O", 0.0304, 0.9512, 0.804], ["O", 0.3721, 0.8928, 0.8911], ["O", 0.6291, 0.1282, 0.431], ["Si", 0.765, 0.968, 0.9051], ["O", 0.5653, 0.3494, 0.5886], ["O", 0.0195, 0.8502, 0.5169], ["O", 0.319, 0.4786, 0.6803], ["O", 0.3635, 0.9226, 0.6199], ["O", 0.419, 0.7076, 0.8099], ["Si", 0.5881, 0.06, 0.7966], ["Si", 0.8906, 0.4001, 0.5762], ["O", 0.7227, 0.2165, 0.7232], ["O", 0.1332, 0.0554, 0.7336], ["O", 0.2427, 0.3147, 0.4717], ["O", 0.1296, 0.6806, 0.5588], ["O", 0.8725, 0.366, 0.9875], ["Si", 0.6597, 0.3622, 0.6274], ["O", 0.6851, 0.8879, 0.6032], ["Si", 0.3921, 0.202, 0.8483], ["O", 0.552, 0.0618, 0.7478], ["O", 0.3177, 0.1365, 0.8845], ["O", 0.0214, 0.5168, 0.7578], ["O", 0.5154, 0.7764, 0.9467], ["O", 0.6292, 0.6024, 0.4167], ["O", 0.2205, 0.6465, 0.7316], ["Si", 0.5996, 0.1607, 0.9412], ["O", 0.9358, 0.0156, 0.4668], ["O", 0.3866, 0.3126, 0.5362], ["Mg", 0.4193, 0.7737, 0.6007], ["O", 0.7691, 0.3121, 0.458], ["O", 0.1345, 0.3228, 0.6612], ["O", 0.1713, 0.5248, 0.6174], ["Si", 0.1158, 0.5375, 0.5706], ["O", 0.8009, 0.9388, 0.9535], ["O", 0.8967, 0.7711, 0.5811], ["O", 0.5163, 0.0313, 0.9326], ["O", 0.2902, 0.2237, 0.7352], ["O", 0.3644, 0.3867, 0.0096], ["O", 0.8472, 0.3937, 0.8973], ["Si", 0.0131, 0.0002, 0.7561], ["O", 0.7054, 0.151, 0.8019], ["O", 0.9689, 0.8949, 0.7227], ["O", 0.1421, 0.9858, 0.8752], ["Si", 0.6715, 0.6664, 0.4986], ["Mg", 0.5725, 0.5943, 0.6832], ["O", 0.0255, 0.7886, 0.8654], ["Si", 0.7693, 0.834, 0.5657], ["O", 0.5296, 0.8237, 0.7368], ["O", 0.4431, 0.1466, 0.5985], ["O", 0.1198, 0.6224, 0.4372], ["Si", 0.0449, 0.7093, 0.9068], ["O", 0.2769, 0.4728, 0.9498], ["Si", 0.3879, 0.6676, 0.5034], ["O", 0.1374, 0.6066, 0.9896], ["O", 0.3008, 0.2701, 0.816], ["Si", 0.5069, 0.614, 0.7881], ["O", 0.6883, 0.7288, 0.5434], ["O", 0.0044, 0.0742, 0.5461], ["Si", 0.7077, 0.4378, 0.9178], ["O", 0.4628, 0.5742, 0.738], ["Si", 0.1467, 0.5866, 0.7709], ["O", 0.6485, 0.881, 0.8908], ["Si", 0.7969, 0.2008, 0.7658], ["O", 0.8076, 0.0289, 0.6814], ["O", 0.1762, 0.437, 0.5401], ["Si", 0.0867, 0.044, 0.5873], ["O", 0.9686, 0.5236, 0.5696], ["O", 0.9986, 0.198, 0.9551], ["O", 0.9829, 0.3048, 0.5983], ["O", 0.6444, 0.674, 0.7819], ["O", 0.3346, 0.3516, 0.6139], ["Mg", 0.2923, 0.7097, 0.8496], ["O", 0.4837, 0.3956, 0.4439], ["Si", 0.2372, 0.4156, 0.6426], ["Si", 0.9713, 0.466, 0.8807], ["O", 0.5671, 0.9585, 0.6728], ["O", 0.2584, 0.4513, 0.7624], ["O", 0.8497, 0.3364, 0.7759], ["Si", 0.2315, 0.5095, 0.9057], ["O", 0.7176, 0.1108, 0.9051], ["O", 0.7265, 0.5282, 0.4975], ["Si", 0.9775, 0.3995, 0.7864], ["O", 0.3529, 0.5163, 0.874], ["O", 0.2341, 0.0157, 0.9502], ["Si", 0.0188, 0.2451, 0.6423], ["O", 0.1133, 0.4264, 0.8911], ["Si", 0.4329, 0.2874, 0.5831], ["O", 0.6778, 0.1267, 0.9834], ["Si", 0.3222, 0.5385, 0.7248], ["O", 0.6086, 0.4987, 0.8865], ["Si", 0.9384, 0.976, 0.515], ["O", 0.3657, 0.8741, 0.9944], ["O", 0.6128, 0.9167, 0.8088], ["O", 0.6719, 0.3021, 0.9319], ["O", 0.9137, 0.2496, 0.6773], ["Si", 0.6395, 0.8207, 0.7716], ["O", 0.7603, 0.8777, 0.7506], ["O", 0.3513, 0.9781, 0.7196], ["Si", 0.2604, 0.0927, 0.7106], ["O", 0.529, 0.6735, 0.486], ["Mg", 0.8456, 0.2298, 0.9286], ["O", 0.0219, 0.7762, 0.9502], ["O", 0.3415, 0.5284, 0.4946], ["O", 0.7, 0.2211, 0.6412], ["O", 0.5469, 0.7287, 0.6446], ["Si", 0.3314, 0.0622, 0.6166], ["O", 0.1639, 0.64, 0.8146], ["O", 0.9494, 0.5975, 0.9017], ["O", 0.9435, 0.4734, 0.464], ["O", 0.1882, 0.6562, 0.9009], ["O", 0.4775, 0.2369, 0.9576], ["O", 0.4751, 0.103, 0.8248], ["O", 0.8553, 0.35, 0.5305], ["Si", 0.0176, 0.9322, 0.854], ["O", 0.7607, 0.8006, 0.6756], ["O", 0.7776, 0.429, 0.606], ["O", 0.0341, 0.1014, 0.6304], ["Si", 0.7829, 0.1765, 0.6794], ["O", 0.7271, 0.5283, 0.9566], ["O", 0.3846, 0.7073, 0.5499], ["O", 0.4785, 0.3073, 0.8679], ["O", 0.9099, 0.1064, 0.7601], ["Si", 0.4968, 0.9579, 0.717], ["Si", 0.2921, 0.3978, 0.5103], ["O", 0.9619, 0.458, 0.8315], ["O", 0.2774, 0.1164, 0.6619], ["O", 0.2238, 0.0959, 0.5824], ["Si", 0.2339, 0.2999, 0.7733], ["Si", 0.8222, 0.4186, 0.4878], ["O", 0.512, 0.4836, 0.8126], ["Si", 0.2675, 0.0071, 0.9019], ["O", 0.8022, 0.9449, 0.5333], ["O", 0.306, 0.7519, 0.4699], ["Si", 0.6386, 0.8461, 0.6486], ["O", 0.6108, 0.4407, 0.665], ["O", 0.7495, 0.7489, 0.4646], ["O", 0.1242, 0.1348, 0.4354], ["Si", 0.514, 0.893, 0.9149], ["Si", 0.0359, 0.793, 0.5633], ["O", 0.8853, 0.9738, 0.8741], ["Si", 0.8276, 0.9008, 0.7062], ["O", 0.0878, 0.2985, 0.7816]]}, "structure_after_r2scan": {"lattice_angstrom": [[10.88, 0.0, 0.0], [0.0, 10.88, 0.0], [0.0, 0.0, 32.241]], "sites_fractional": [["Si", 0.0148, 0.0393, 0.4235], ["Si", 0.2173, 0.2506, 0.4276], ["Si", 0.0098, 0.5279, 0.4239], ["Si", 0.2278, 0.7216, 0.4265], ["Si", 0.5304, 0.0414, 0.4082], ["Si", 0.7218, 0.2433, 0.4169], ["Si", 0.5131, 0.4955, 0.4159], ["Si", 0.7184, 0.7173, 0.4168], ["Si", 0.1165, 0.3828, 0.3818], ["Si", 0.3604, 0.1408, 0.3833], ["Si", 0.1233, 0.8785, 0.3873], ["Si", 0.3675, 0.6211, 0.3816], ["Si", 0.6224, 0.3738, 0.3715], ["Si", 0.8737, 0.1339, 0.3797], ["Si", 0.6216, 0.8724, 0.3778], ["Si", 0.8765, 0.63, 0.3785], ["Si", 1.0, 0.2543, 0.3373], ["Si", 0.2481, 0.9989, 0.3406], ["Si", 0.0046, 0.7571, 0.3389], ["Si", 0.2479, 0.4988, 0.3379], ["Si", 0.4952, 0.2454, 0.3356], ["Si", 0.7532, 0.0021, 0.3376], ["Si", 0.4911, 0.7462, 0.3376], ["Si", 0.7553, 0.5014, 0.3355], ["Si", 0.125, 0.125, 0.2953], ["Si", 0.375, 0.375, 0.2953], ["Si", 0.125, 0.625, 0.2953], ["Si", 0.375, 0.875, 0.2953], ["Si", 0.625, 0.125, 0.2953], ["Si", 0.875, 0.375, 0.2953], ["Si", 0.625, 0.625, 0.2953], ["Si", 0.875, 0.875, 0.2953], ["Si", 0.0, 0.0, 0.2531], ["Si", 0.25, 0.25, 0.2531], ["Si", 0.0, 0.5, 0.2531], ["Si", 0.25, 0.75, 0.2531], ["Si", 0.5, 0.0, 0.2531], ["Si", 0.75, 0.25, 0.2531], ["Si", 0.5, 0.5, 0.2531], ["Si", 0.75, 0.75, 0.2531], ["Si", 0.125, 0.375, 0.2109], ["Si", 0.375, 0.125, 0.2109], ["Si", 0.125, 0.875, 0.2109], ["Si", 0.375, 0.625, 0.2109], ["Si", 0.625, 0.375, 0.2109], ["Si", 0.875, 0.125, 0.2109], ["Si", 0.625, 0.875, 0.2109], ["Si", 0.875, 0.625, 0.2109], ["Si", 0.0, 0.25, 0.1687], ["Si", 0.25, 0.0, 0.1687], ["Si", 0.0, 0.75, 0.1687], ["Si", 0.25, 0.5, 0.1687], ["Si", 0.5, 0.25, 0.1687], ["Si", 0.75, 0.0, 0.1687], ["Si", 0.5, 0.75, 0.1687], ["Si", 0.75, 0.5, 0.1687], ["Si", 0.125, 0.125, 0.1265], ["Si", 0.375, 0.375, 0.1265], ["Si", 0.125, 0.625, 0.1265], ["Si", 0.375, 0.875, 0.1265], ["Si", 0.625, 0.125, 0.1265], ["Si", 0.875, 0.375, 0.1265], ["Si", 0.625, 0.625, 0.1265], ["Si", 0.875, 0.875, 0.1265], ["Si", 0.0051, 0.9947, 0.0853], ["Si", 0.2458, 0.2495, 0.0847], ["Si", 0.9993, 0.4998, 0.0841], ["Si", 0.2541, 0.7508, 0.0839], ["Si", 0.5027, 0.9982, 0.0841], ["Si", 0.7517, 0.2454, 0.0844], ["Si", 0.5039, 0.5007, 0.0843], ["Si", 0.7522, 0.7495, 0.0826], ["Si", 0.1251, 0.3769, 0.0418], ["Si", 0.3704, 0.1211, 0.0441], ["Si", 0.1261, 0.8739, 0.041], ["Si", 0.3844, 0.6293, 0.0417], ["Si", 0.6259, 0.3712, 0.0426], ["Si", 0.8861, 0.1203, 0.0445], ["Si", 0.6316, 0.8783, 0.0398], ["Si", 0.8811, 0.6275, 0.0396], ["Si", 0.985, 0.2638, 0.0017], ["Si", 0.2689, 0.9809, 0.0002], ["Si", 0.0423, 0.7177, 0.9995], ["Si", 0.2583, 0.5018, 0.0031], ["Si", 0.4616, 0.2772, 0.0067], ["Si", 0.7585, 0.0092, 0.9998], ["Si", 0.4833, 0.7787, 0.9992], ["Si", 0.7744, 0.4754, 0.0034], ["Si", 0.4852, 0.4558, 0.8618], ["O", 0.0934, 0.8943, 0.593], ["O", 0.0334, 0.9517, 0.8052], ["O", 0.3808, 0.8897, 0.8932], ["O", 0.6273, 0.1293, 0.4316], ["Si", 0.7696, 0.9735, 0.9061], ["O", 0.5613, 0.3568, 0.5919], ["O", 0.0185, 0.851, 0.5162], ["O", 0.3056, 0.481, 0.6813], ["O", 0.3645, 0.9287, 0.6209], ["O", 0.4143, 0.7102, 0.8093], ["Si", 0.5836, 0.0583, 0.7964], ["Si", 0.8844, 0.3984, 0.5764], ["O", 0.727, 0.2298, 0.7276], ["O", 0.134, 0.0563, 0.735], ["O", 0.241, 0.3148, 0.4722], ["O", 0.1247, 0.6776, 0.5578], ["O", 0.8705, 0.3645, 0.9888], ["Si", 0.6562, 0.3695, 0.6302], ["O", 0.6884, 0.8926, 0.6029], ["Si", 0.3867, 0.2021, 0.8487], ["O", 0.5546, 0.061, 0.7471], ["O", 0.3179, 0.13, 0.8847], ["O", 0.0129, 0.5175, 0.7645], ["O", 0.5258, 0.7741, 0.9489], ["O", 0.6263, 0.6005, 0.4199], ["O", 0.2091, 0.6455, 0.7339], ["Si", 0.6004, 0.1613, 0.9422], ["O", 0.9345, 0.0179, 0.4663], ["O", 0.3882, 0.3228, 0.5368], ["Mg", 0.4235, 0.784, 0.5988], ["O", 0.765, 0.3146, 0.4582], ["O", 0.1293, 0.3204, 0.6604], ["O", 0.1626, 0.5251, 0.6173], ["Si", 0.1112, 0.5346, 0.5696], ["O", 0.8059, 0.9462, 0.9546], ["O", 0.8951, 0.7717, 0.5803], ["O", 0.5227, 0.0276, 0.9358], ["O", 0.2924, 0.2237, 0.7358], ["O", 0.3602, 0.3816, 0.0099], ["O", 0.8502, 0.3908, 0.8998], ["Si", 0.0132, 0.0026, 0.7577], ["O", 0.703, 0.1441, 0.8039], ["O", 0.9654, 0.8993, 0.7243], ["O", 0.1508, 0.9668, 0.8758], ["Si", 0.6655, 0.6675, 0.4988], ["Mg", 0.5632, 0.6052, 0.6841], ["O", 0.0086, 0.7866, 0.8665], ["Si", 0.7681, 0.8348, 0.5645], ["O", 0.5288, 0.8237, 0.7347], ["O", 0.4393, 0.153, 0.5986], ["O", 0.1158, 0.6255, 0.439], ["Si", 0.0403, 0.71, 0.9077], ["O", 0.3033, 0.5012, 0.9526], ["Si", 0.3795, 0.6767, 0.5029], ["O", 0.1388, 0.6084, 0.9899], ["O", 0.2901, 0.267, 0.8174], ["Si", 0.4994, 0.6139, 0.7879], ["O", 0.6823, 0.7306, 0.5442], ["O", 0.001, 0.0725, 0.5464], ["Si", 0.7083, 0.4382, 0.918], ["O", 0.4524, 0.5761, 0.7381], ["Si", 0.1395, 0.589, 0.7744], ["O", 0.6554, 0.8831, 0.8918], ["Si", 0.7971, 0.2018, 0.7702], ["O", 0.7988, 0.0368, 0.6869], ["O", 0.1742, 0.4316, 0.5411], ["Si", 0.0832, 0.0419, 0.5872], ["O", 0.964, 0.5206, 0.5699], ["O", 0.0023, 0.2028, 0.9565], ["O", 0.9745, 0.2997, 0.5981], ["O", 0.6374, 0.6722, 0.7813], ["O", 0.3323, 0.356, 0.6151], ["Mg", 0.2933, 0.7154, 0.8511], ["O", 0.476, 0.406, 0.4516], ["Si", 0.2292, 0.4167, 0.6423], ["Si", 0.9814, 0.4576, 0.887], ["O", 0.5675, 0.9632, 0.6719], ["O", 0.2543, 0.4511, 0.7644], ["O", 0.8478, 0.3338, 0.7859], ["Si", 0.2391, 0.5216, 0.9101], ["O", 0.7171, 0.1143, 0.9057], ["O", 0.7224, 0.5302, 0.4994], ["Si", 0.9804, 0.3931, 0.7913], ["O", 0.3543, 0.525, 0.8752], ["O", 0.2358, 0.0137, 0.9511], ["Si", 0.0134, 0.242, 0.6418], ["O", 0.1222, 0.4294, 0.9027], ["Si", 0.4303, 0.2947, 0.5836], ["O", 0.6872, 0.1347, 0.9834], ["Si", 0.3112, 0.5389, 0.7258], ["O", 0.6104, 0.4977, 0.8855], ["Si", 0.937, 0.9764, 0.5138], ["O", 0.3684, 0.8721, 0.9933], ["O", 0.6014, 0.9139, 0.8085], ["O", 0.6665, 0.3048, 0.9318], ["O", 0.9122, 0.2495, 0.6781], ["Si", 0.6333, 0.8188, 0.7714], ["O", 0.7581, 0.8739, 0.7526], ["O", 0.3518, 0.9802, 0.7197], ["Si", 0.2597, 0.094, 0.7109], ["O", 0.5224, 0.6759, 0.4877], ["Mg", 0.8408, 0.2313, 0.9354], ["O", 0.0168, 0.7752, 0.9514], ["O", 0.3254, 0.5399, 0.4964], ["O", 0.6905, 0.2288, 0.6463], ["O", 0.5464, 0.7357, 0.6439], ["Si", 0.329, 0.0672, 0.6166], ["O", 0.162, 0.6474, 0.817], ["O", 0.9511, 0.5933, 0.9028], ["O", 0.9403, 0.4764, 0.4658], ["O", 0.1863, 0.664, 0.9017], ["O", 0.4762, 0.233, 0.9585], ["O", 0.4705, 0.1082, 0.8231], ["O", 0.8453, 0.3499, 0.5312], ["Si", 0.0187, 0.9299, 0.8552], ["O", 0.7604, 0.808, 0.6762], ["O", 0.7769, 0.4289, 0.6085], ["O", 0.0295, 0.0976, 0.6308], ["Si", 0.7786, 0.1845, 0.6831], ["O", 0.7263, 0.5276, 0.9571], ["O", 0.3752, 0.7209, 0.5492], ["O", 0.4691, 0.3103, 0.8683], ["O", 0.9103, 0.1085, 0.7631], ["Si", 0.4968, 0.9597, 0.7157], ["Si", 0.2914, 0.4023, 0.5092], ["O", 0.9941, 0.4334, 0.8384], ["O", 0.2754, 0.1194, 0.6623], ["O", 0.2191, 0.0981, 0.5834], ["Si", 0.2317, 0.2985, 0.7734], ["Si", 0.8171, 0.4208, 0.488], ["O", 0.5057, 0.4844, 0.8127], ["Si", 0.2729, 0.0001, 0.9034], ["O", 0.8007, 0.945, 0.5323], ["O", 0.3014, 0.7606, 0.4689], ["Si", 0.6403, 0.8512, 0.6479], ["O", 0.6105, 0.452, 0.6675], ["O", 0.7445, 0.7509, 0.4657], ["O", 0.1237, 0.1354, 0.4372], ["Si", 0.5224, 0.8904, 0.9172], ["Si", 0.0344, 0.7923, 0.5622], ["O", 0.8914, 0.9841, 0.8755], ["Si", 0.8236, 0.9051, 0.7084], ["O", 0.0848, 0.2932, 0.7781]]}, "definitions": "The barrier for holes is the channel's valence edge less the insulator's, and that for electrons is the insulator's conduction edge less the channel's. By our own rule, the glass's valence edge passes over one filled level for every 20 anions, which in oxides usually puts it 0.2 to 0.7 eV under the highest, and with nitrogen can put it further. Its conduction edge passes over up to as many empty levels that are spread over fewer than ten atoms.", "run_times": ["r²SCAN and HSE06 on the channel's crystal in our DFT code (8 atoms): 26 s on 16 vCPUs (Intel Xeon).", "melt, quench and vibrations of the glass with PET-MAD, 6 runs (116 atoms): 1,085 to 1,237 s each on 4 vCPUs (Intel Xeon).", "r²SCAN relaxation of the glass in our DFT code, 6 runs (116 atoms): 180 to 485 s each on 16 vCPUs (AMD EPYC, Intel Xeon).", "levels of the glass in our DFT code, once with HSE06 and twice with dielectric-dependent PBE0, 6 runs (116 atoms): 208 to 313 s each on 16 vCPUs (AMD EPYC).", "melt and quench of the insulator on the channel with PET-MAD, 10 runs (232 atoms): 788 to 1,539 s each on 16 vCPUs (AMD EPYC).", "r²SCAN relaxation of the stack in our DFT code, 10 runs (232 atoms): 114 to 284 s each on 16 vCPUs (AMD EPYC, Intel Xeon)."]}